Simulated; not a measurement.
{"series": "CCHCH2CCCHCHC* → CCH2CHC* + CCHCHC* on Rh(211)", "what_changes": "the layer that covers the face", "about": "These values are gathered from the members' own records, and the series may have further members that aren't given here. A pair of members is compared in the methods that have both. The methods disagree on it if two put it in opposite orders, each by more than any stated margin, and it's otherwise too close to tell if one is within that margin. Signs are counted likewise. A percentage is null where the mean size is within the margin. Agreement between methods doesn't show that they're right.", "quantities": [{"quantity": "the top above the reactants, in eV", "methods_and_checks": ["Plane-wave PAW DFT. rev-vdW-DF2 made the structures and vibrations, from starts that learned potentials proposed, and r²SCAN+rVV10, optB88-vdW and RPBE are single points on those structures. optB88-vdW is close kin to rev-vdW-DF2, so their agreement shows little. RPBE has no dispersion, so it binds large fragments too weakly, to the slab and to each other. A star marks what is adsorbed. Energies are electronic, with no zero-point energy unless they say so. PET-MAD ran with D3 dispersion. A covered cell keeps its whole layer, and no barrier to getting through that is counted. Against 15 barriers of small molecules on Ru, Rh, Ir and NiAl, derived from measurements (three are those of functionals that match molecular beams, one of them RPBE), the mean absolute error was 0.41 eV (46% of the mean size) in rev-vdW-DF2, 0.50 (55%) in r²SCAN+rVV10, 0.35 (39%) in optB88-vdW and 0.16 (18%) in RPBE. On average rev-vdW-DF2 put the 7 from the gas 0.56 eV (77%) too low, the 5 splittings on the surface 0.29 eV (31%) too low and the 3 recombinations 0.28 eV (22%) too high. In rev-vdW-DF2, 29 differences between them of over 0.2 eV (0.87 on average) were 58% off, and 86% had the right sign. So rev-vdW-DF2 missed our pass mark (0.2 eV and 25%, with differences under 50% off and 85% right in sign). RPBE met it. Trends between faces are barely tested. No measured case had a halogen, a precursor or a large ligand, or was on Mo or a silicide. That check is of clean faces. Among spectators only two values were checked, water's binding among O on Ru and CO's barrier to burning among O on Rh (with 0.44 of a layer, against the measured 0.5), and the mean absolute error was 0.18 eV (20% of the mean size) in rev-vdW-DF2, 0.33 (37%) in r²SCAN+rVV10, 0.18 (21%) in optB88-vdW and 0.27 (30%) in RPBE. These are too few for a pass."], "members": [{"member": "none", "rev-vdW-DF2": 1.6, "r²SCAN+rVV10": 1.55, "optB88-vdW": 1.69, "RPBE": 1.65}, {"member": "O*, 6 in the cell, or 5.6 a nm²", "note": "Its own record lists doubts. ", "rev-vdW-DF2": 1.53, "r²SCAN+rVV10": 1.53, "optB88-vdW": 1.46, "RPBE": 1.48}], "agreement": {"margin": 0.05, "all methods but RPBE": {"on_each_member's_sign": {"agree": 2, "disagree": 0}, "on_each_pair's_order": {"agree": 0, "disagree": 0, "too_close_to_tell": 1}}, "all methods": {"on_each_member's_sign": {"agree": 2, "disagree": 0}, "on_each_pair's_order": {"agree": 0, "disagree": 0, "too_close_to_tell": 1}}, "r²SCAN+rVV10 against rev-vdW-DF2": {"on_each_member's_sign": {"agree": 2, "disagree": 0}, "on_each_pair's_order": {"agree": 0, "disagree": 0, "too_close_to_tell": 1}, "mean_difference": -0.025, "mean_absolute_difference_as_percent_of_the_mean_size": 1.6, "mean_absolute_difference_in_changes_between_members_as_percent_of_their_mean_size": 71.4}, "optB88-vdW against rev-vdW-DF2": {"on_each_member's_sign": {"agree": 2, "disagree": 0}, "on_each_pair's_order": {"agree": 1, "disagree": 0}, "mean_difference": 0.01, "mean_absolute_difference_as_percent_of_the_mean_size": 5.1, "mean_absolute_difference_in_changes_between_members_as_percent_of_their_mean_size": 228.6}, "RPBE against rev-vdW-DF2": {"on_each_member's_sign": {"agree": 2, "disagree": 0}, "on_each_pair's_order": {"agree": 1, "disagree": 0}, "mean_difference": 0.0, "mean_absolute_difference_as_percent_of_the_mean_size": 3.2, "mean_absolute_difference_in_changes_between_members_as_percent_of_their_mean_size": 142.9}}}]}